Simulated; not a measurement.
{"molecule": "InMe2(acac)", "what": "The cross section and rate for the ionisation of (acetylacetonato)dimethylindium by electrons, with its polarisability, in the gas", "formula": "C7H13InO2", "ligands": {"Me": "methyl", "acac": "acetylacetonato"}, "about": "Each species is calculated as one molecule in vacuum, in its lowest form found. Molecules are chosen to fill series, and some have never been made.", "series": ["The ions of MMe2(acac), in the gas", "The ions of InMe2X, in the gas", "The ions of InMeₙ(acac), in the gas", "The ions of InMe₃₋ₙ(acac)ₙ, in the gas"], "method": {"structure": "The lowest form found of the neutral, a singlet, from starts that the learned potential OrbMol-v2 proposed. It was relaxed in ωB97X-D3(BJ), in PySCF.", "cross_section": "The binary-encounter-Bethe (BEB) model of Kim and Rudd (Phys. Rev. A 50, 3954), a formula with no fitted constant, on the binding and kinetic energies of Hartree–Fock orbitals from PySCF 2.15.1. Those are in def2-TZVP. The level with the largest share (97%) of the orbital that ωB97X-D3(BJ)'s ion lacks is moved to ωB97M-V's vertical ionisation energy, as is any that lies above that, and the others keep Hartree–Fock's energies, which are often too deep. The rates depend strongly on those levels, so they're rougher than the peak. It's the total over all the ions that a collision gives, but leaves out excitation followed by autoionisation. Orbitals of like energies are listed together. Atoms beyond Ne have that basis uncontracted, and SBKJC core potentials, after Huo and Kim (Chem. Phys. Lett. 319, 576). Ionisation from those cores is left out.", "on_G₀W₀'s_levels": "The same sum, on ωB97X-D3(BJ)'s orbitals in that basis, with their binding energies from PySCF's G₀W₀ (density-fitted, by analytic continuation), and with no level moved. Each estimates a band of the photoelectron spectrum, without spin–orbit coupling, though beyond about 20 eV a real band often breaks up into satellites. Levels that DFT puts deeper than 40 eV only keep DFT's energies, and are marked so. A level's make-up is Löwdin's, in the free atoms' orbitals.", "dipole_and_polarisability": "ωB97M-V without its VV10 term, in PySCF, with all electrons in x2c-TZVPPall and diffuse functions. The polarisability is the electronic part alone, from the dipole in small static fields."}, "checks_against_measurements": ["On 13 measured peak cross sections of main-group molecules (etchants, CO2 and halides of Si, Ga, Ge and Sn), BEB on Hartree–Fock's levels is off by a mean of 1.54 Å² (20.6%), and it misses the limits that were set beforehand (20% in values, 50% in their differences, and 85% of those with the right sign). Its mean signed error is -9.8%, and its largest is 3.71 Å². Its differences between related molecules are 38% off, and 10 of the 11 that are clearly not zero have the right sign. On those 13, BEB on G₀W₀'s levels is off by 22.7%, and misses the limits too. On 7 more (alcohols, oxides of nitrogen and C2H2), which are too few to judge, the two are off by 12.5% and 20.6%, or 16.1% and 19.5% with a rough value for SiMe4.", "The rates, and the cross sections away from the peak, aren't checked.", "On 240 measured photoelectron bands up to 20 eV, of 50 small closed-shell molecules with no metal (matched in order), G₀W₀ is off by a mean of 0.24 eV (1.6%) and at most 1.0 eV, which passes the limit of 3% that was set beforehand. On 58 measured first bands of closed shells, many with heavy atoms, G₀W₀ is off by a mean of 0.15 eV (1.3%) and at most 0.5 eV, which passes the limit of 3% that was set beforehand. Radicals' aren't checked.", "On 16 measured polarisabilities (of hydrides, halides, three metallocenes and OsO4), ωB97M-V is off by a mean of 0.31 Å³ (3.6%), which passes the limit of 6% that was set beforehand, as do its trends. It had no case like this one, so this counts as unchecked."], "vertical_ionisation_energy_eV": {"ωB97M-V": 8.4, "PBE0-D3(BJ)": 8.14, "r²SCAN-D4": 7.96, "B2GP-PLYP-D3(BJ)": 8.42}, "Hartree–Fock_orbitals_[binding_eV,kinetic_eV,electrons]": [[9.1, 38.8, 2, "moved to the ionisation energy"], [10.0, 30.3, 2], [11.3, 38.7, 2], [11.5, 60.6, 2], [13.4, 49.2, 2], [13.8, 47.7, 2], [14.2, 32.2, 2], [14.3, 26.3, 6], [14.5, 33.0, 2], [14.8, 33.1, 2], [15.4, 30.0, 2], [15.5, 39.5, 2], [16.2, 30.7, 2], [16.5, 46.4, 2], [16.7, 31.8, 2], [18.1, 37.3, 2], [18.3, 52.3, 2], [20.2, 52.4, 2], [21.9, 47.6, 2], [24.2, 41.4, 4], [26.0, 38.9, 2], [27.0, 93.8, 2], [27.0, 119.0, 6], [27.4, 106.6, 2], [27.9, 64.9, 2], [29.0, 45.4, 2], [37.5, 70.0, 4], [96.4, 89.6, 6], [143.6, 59.7, 2], [306.1, 435.9, 14], [559.1, 794.4, 4]], "BEB_cross_section_Å²": {"10 eV": 0.292, "12 eV": 1.02, "15 eV": 2.65, "20 eV": 7.33, "30 eV": 14.6, "50 eV": 21.4, "70 eV": 23.2, "100 eV": 23.0, "200 eV": 18.9, "500 eV": 11.4, "1000 eV": 7.04}, "its_peak": {"eV": 81, "Å²": 23.4}, "BEB_rate_coefficient_for_Maxwellian_electrons_m³_per_s": {"kT = 2 eV": {"value": 5.7e-16, "with_the_methods'_highest_and_lowest_ionisation_energies": [5.6e-16, 6.7e-16]}, "kT = 3 eV": {"value": 4.2e-15, "with_the_methods'_highest_and_lowest_ionisation_energies": [4.2e-15, 4.6e-15]}, "kT = 5 eV": {"value": 2.7e-14, "with_the_methods'_highest_and_lowest_ionisation_energies": [2.7e-14, 2.9e-14]}, "kT = 10 eV": {"value": 1.5e-13, "with_the_methods'_highest_and_lowest_ionisation_energies": [1.5e-13, 1.5e-13]}}, "on_G₀W₀'s_levels": {"G₀W₀_levels_[binding_eV,kinetic_eV,electrons,make-up]": [[8.6, 43.5, 2, "63% C 2p, 31% O 2p"], [9.5, 31.7, 2, "78% C 2p"], [9.9, 63.8, 2, "68% O 2p, 27% C 2p"], [10.3, 48.3, 2, "40% O 2p, 38% C 2p"], [11.9, 46.9, 2, "37% O 2p, 35% C 2p"], [12.4, 49.1, 2, "57% O 2p, 29% C 2p"], [13.1, 36.3, 2, "47% C 2p, 26% H 1s"], [13.5, 28.1, 8, "57% C 2p, 36% H 1s"], [13.7, 32.7, 2, "58% C 2p, 32% H 1s"], [14.3, 31.4, 2, "56% C 2p, 34% H 1s"], [14.3, 38.2, 2, "51% C 2p, 21% H 1s"], [14.7, 46.1, 2, "50% C 2p, 35% O 2p"], [15.1, 31.1, 4, "60% C 2p"], [16.1, 36.2, 2, "56% C 2p"], [16.2, 52.7, 2, "39% O 2p, 38% C 2p"], [17.8, 52.1, 2, "41% O 2p"], [19.3, 47.9, 2, "43% C 2p, 26% C 2s"], [21.3, 43.7, 2, "45% C 2s, 36% H 1s"], [21.3, 48.8, 2, "40% C 2s, 33% H 1s"], [22.6, 42.9, 2, "42% C 2s, 28% C 2p"], [23.5, 115.1, 6, "93% In 4d"], [23.7, 101.9, 4, "78% In 4d"], [24.2, 54.0, 2, "39% C 2s"], [24.7, 46.0, 2, "53% C 2s, 21% C 2p"], [31.4, 70.4, 4, "57% O 2s"], [84.3, 89.8, 6, "100% In 4p", "DFT's"], [127.4, 60.5, 2, "99% In 4s", "DFT's"], [280.0, 435.5, 14, "99% C 1s", "DFT's"], [522.8, 793.8, 4, "100% O 1s", "DFT's"]], "BEB_cross_section_Å²": {"10 eV": 0.309, "12 eV": 1.27, "15 eV": 3.67, "20 eV": 9.35, "30 eV": 17.7, "50 eV": 25.0, "70 eV": 26.7, "100 eV": 26.3, "200 eV": 21.4, "500 eV": 12.9, "1000 eV": 7.88}, "its_peak": {"eV": 78, "Å²": 26.8}, "BEB_rate_coefficient_for_Maxwellian_electrons_m³_per_s": {"kT = 2 eV": 7.1e-16, "kT = 3 eV": 5.4e-15, "kT = 5 eV": 3.4e-14, "kT = 10 eV": 1.8e-13}, "agreement": "Its first level, at 8.55 eV, is 2% above ωB97M-V's vertical ionisation energy. Its peak is 15% above that on Hartree–Fock's levels, and its rate at kT = 3 eV is 28% above theirs."}, "in_ωB97M-V": {"dipole_moment_D": 1.76, "mean_polarisability_Å³": 19.7}, "atoms_in_ωB97X-D3(BJ)_Å": "In 0.000 0.000 0.000; C 0.129 1.397 -1.603; H 0.720 0.953 -2.418; H 0.620 2.328 -1.284; H -0.868 1.650 -1.993; C -0.846 -0.157 1.948; H -0.462 0.628 2.617; H -1.943 -0.074 1.915; H -0.584 -1.137 2.375; C 3.903 -2.160 0.093; C 2.440 -1.908 -0.188; O 2.005 -0.780 0.207; C 1.693 -2.907 -0.843; C 0.326 -2.851 -1.181; C -0.299 -4.035 -1.881; O -0.466 -1.883 -0.954; H 4.075 -2.082 1.178; H 4.243 -3.141 -0.262; H 4.499 -1.368 -0.387; H 2.227 -3.818 -1.114; H -1.135 -4.408 -1.269; H 0.414 -4.850 -2.062; H -0.723 -3.698 -2.839", "run_times": ["ωB97X-D3(BJ) relaxations of a neutral species, with its vibrations, and its single points in four functionals and with spin–orbit coupling, and its ions at that structure, its Hartree–Fock orbitals and its dipole in small fields, in PySCF (23 atoms): 1,275 s on 16 vCPUs (AMD EPYC).", "ωB97X-D3(BJ) single points of a neutral and its cation, with the neutral's Hartree–Fock orbitals and G0W0 levels, in PySCF (23 atoms): 219 s on 16 vCPUs (AMD EPYC)."]}